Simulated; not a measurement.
{"formula": "GdRu2", "space_group": "P6_3/mmc", "property": "relaxed structure and ground state", "method": {"name": "B3LYP", "program": "dft", "in_general": "The crystal is relaxed with density functional theory in a plane-wave PAW code, using B3LYP, a hybrid functional that was fitted to molecules, with a fifth of exact exchange, with spin. DFT starts from a learned potential's guess (PET-MAD or PET-OMat) where that lies near the starting structure, and from the starting structure too where the guess goes far. A few collinear magnetic orders are tried wherever a moment survives, and the relaxation keeps the starting symmetry unless such an order lowers it. All this is at 0 K, for perfectly ordered crystals, without zero-point energy, spin–orbit coupling, a Hubbard U or long-range dispersion forces. Here r²SCAN relaxes each crystal first and searches its magnetic orders. B3LYP then relaxes it again on a coarser k-mesh, and its energy is corrected to the usual mesh by the change that r²SCAN shows between the two. In HSE06, where we tested it, that leaves an error of about 2 meV per atom in an insulator, and up to 20 in a metal. Where both functionals give a crystal no moments and a gap of over 0.15 eV, and r²SCAN shows that the coarser mesh displaces its structure, that is corrected in the same way.", "caveats": ["In a magnetic alloy or element, B3LYP has several states of the d orbitals, and one of lower symmetry may lie below this one. In our tests in HSE06 one did in four of eight such metals, by 0.04 to 0.21 eV per atom."]}, "notes": ["In a magnetic alloy or element, B3LYP has several states of the d orbitals, and one of lower symmetry may lie below this one. In our tests in HSE06 one did in four of eight such metals, by 0.04 to 0.21 eV per atom.", "B3LYP began from r²SCAN's result, and ran on a coarser k-mesh. Its energy is corrected to the usual mesh by the change that r²SCAN shows between the two, which in a metal leaves it uncertain by 5 to 20 meV per atom."], "structure": {"cell": {"a": 5.3, "c": 9.155}, "sites": [["Gd", "4f", "1/3", "2/3", 0.0684], ["Ru", "2a", 0, 0, 0], ["Ru", "6h", 0.8301, 0.6602, 0.25]], "relaxed_in": "B3LYP", "starting_structure": "a calculated one from the Open Quantum Materials Database", "before_relaxation": {"space_group": "P6_3/mmc", "cell": {"a": 5.271, "c": 8.945}, "sites": [["Gd", "4f", "1/3", "2/3", 0.0667], ["Ru", "2a", 0, 0, 0], ["Ru", "6h", 0.8298, 0.6596, 0.25]]}}, "values": {"volume_Å3_per_atom": 18.56, "density_g_per_cm3": 10.72, "formation_energy_eV_per_atom": -0.373, "band_gap_eV": 0.0, "magnetic_order": "ferrimagnetic", "net_spin_moment_μB_per_formula_unit": 5.97, "largest_atomic_spin_moment_μB": 7.19}, "notes_on_the_results": {"notes": ["Relaxed GdRu₂: space group P6_3/mmc, 12 atoms in the primitive cell, 18.56 Å³ per atom, 10.72 g/cm³", "Neighbours: Gd has 12 Ru (3 at 3.12, 6 at 3.13 and 3 at 3.28 Å) and 4 Gd (3 at 3.31 and 1 at 3.32 Å). Ru1 has 6 Ru at 2.77 Å and 6 Gd at 3.12 Å [icosahedron]. Ru2 has 6 Ru (2 at 2.60, 2 at 2.70 and 2 at 2.77 Å) and 6 Gd (4 at 3.13 and 2 at 3.28 Å) [icosahedron].", "Formation energy: −0.373 eV per atom, from ferromagnetic hcp Gd (space group P6_3/mmc) and hcp Ru (space group P6_3/mmc).", "Magnetism: ferrimagnetic, with a net moment of 5.97 μB per formula unit (μ₀M = 1.250 T). Spins are parallel out to 2.70 Å, and opposed in all of the Gd–Ru2 pairs at 3.13 Å and in all at 3.28 Å. That leaves out the Ru atoms with smaller moments. The moments within atomic spheres, whose radii are about 0.4 of each atom's shortest bond and so grow with it, are Gd 7.19, Ru1 −0.48, Ru2 −0.78 μB. This order is the lowest that a search in r²SCAN found from 47 collinear starts.", "r²SCAN had relaxed the crystal to 17.90 Å³ per atom.", "Band gap (B3LYP): none, so it is a metal."]}, "run_times": {"this_calculation": ["r²SCAN single point, 14 runs (12 atoms, spin-polarised): from 40 s to 3.8 min (both of those: 196 k-points, light settings) on 4 vCPUs (AMD EPYC), summing to 31 min.", "r²SCAN single point, 12 runs (12 atoms, 196 k-points, spin-polarised, light settings): 31 s to 1.8 min each on 16 vCPUs (AMD EPYC), summing to 13 min.", "r²SCAN relaxation, 2 runs (12 atoms, 245 k-points, spin-polarised, 5 steps): 17 to 34 s each on 16 vCPUs (AMD EPYC).", "r²SCAN single point, 14 runs (12 atoms, spin-polarised): from 12 s (75 k-points) to 76 s (196 k-points, light settings) on 4 vCPUs (AMD EPYC), summing to 9.7 min.", "r²SCAN single point, 12 runs (12 atoms, spin-polarised): from 19 s to 51 s (both of those: 196 k-points, light settings) on 16 vCPUs, summing to 6.4 min.", "B3LYP single point, 2 runs (12 atoms, 75 k-points, spin-polarised): 5.7 to 8.9 min each on 16 vCPUs (Intel Xeon).", "PBEsol+U single point, 2 runs (12 atoms, 18 k-points, spin-polarised): 7 to 9 s each on 4 vCPUs (AMD EPYC).", "PBEsol+U search for the lowest filling of the orbitals (12 atoms, 18 k-points, spin-polarised, light settings): 26 s on 4 vCPUs (AMD EPYC).", "B3LYP relaxation (12 atoms, 75 k-points, spin-polarised, 7 steps): 11 min on 16 vCPUs (AMD EPYC).", "Together these used 15 vCPU-hours."]}}